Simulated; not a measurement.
{"formula": "BaTe2O6", "space_group": "Cmcm", "property": "large polarons", "method": {"name": "r²SCAN, by Fröhlich's model and Feynman's solution of it, from the band masses, the Born charges and the vibrations at Γ", "program": "dft", "known_error": "In our tests on six simple semiconductors and halides, the electrons' coupling lay within 20% of the value that follows from measurements in five (listed by Devreese, arXiv:cond-mat/0004497) and was half of it in CuCl (whose measured phonon we took from memory), and holes, edges of d or f bands and compounds of Pb, Bi or Po weren't tested."}, "notes": ["Spin–orbit coupling is left out. Where the edge is made of the p, d or f levels of Te, it can change a mass severalfold, and the other values change with the mass.", "Masses are in electron masses, at the polar phonons' energy from each band edge, and α is the Fröhlich coupling. The model leaves out short-range forces, which can trap a carrier whatever its α.", "Here k is in the reciprocal vectors of the cell that is given.", "The remaining notes are on the crystal's structure and ground state.", "The gap in r²SCAN is typically 20 to 30% too narrow, by our tests."], "caution": "Some of these results are doubtful; see the notes after them.", "values": {"electron_frohlich_coupling": 3.96, "electron_polaron_binding_meV": 194, "electron_polaron_mass_m_e": 2.9, "hole_frohlich_coupling": 7.36, "hole_polaron_binding_meV": null, "hole_polaron_mass_m_e": null, "mean_longitudinal_polar_phonon_meV": 47}, "structure": {"cell": {"a": 5.597, "b": 12.872, "c": 7.363}, "sites": [["Ba", "4c", 0, 0.2796, 0.25], ["Te", "4a", 0, 0, 0], ["Te", "4c", 0, 0.5852, 0.25], ["O", "4c", 0, 0.7272, 0.25], ["O", "4c", 0, 0.953, 0.25], ["O", "16h", 0.2362, 0.1051, 0.0449]], "relaxed_in": "r²SCAN", "starting_structure": "a calculated one from the Materials Project"}, "ground_state": {"method": "r²SCAN", "program": "dft", "energy_above_hull_meV_per_atom": 0, "magnetic_order": "none"}, "notes_on_the_results": {"notes": ["ε∞ is 4.16 and ε₀ is 27.0, and 1/ε∞ − 1/ε₀, as a mean over directions, is 0.200. The longitudinal polar modes that screen most lie between 14 and 94 meV. One mean stands for them only roughly.", "Electrons, at Γ: the conductivity mass is 1.1, and α uses ⟨√m⟩² = 1.2. Summed over the polar modes, α is 3.96, and with a mean phonon of 46 meV the length √(ħ/2mω) is 8.4 Å. The polaron is bound by 194 meV, and its mass is 2.9.", "Holes, at the zone-boundary point k = (0.5, 0.5, 0): the conductivity mass is 2.5, and α uses ⟨√m⟩² = 3.8. Summed over the polar modes, α is 7.36, and with a mean phonon of 44 meV the length √(ħ/2mω) is 4.8 Å. The polaron is bound by 379 meV, and its mass is 700. With the band's anisotropy, the coupling is taken to add to the polaron's mass as α = 12.02 would in a round band. By direction and band, the masses run from about 0.94 to 51 or more, so one mass stands for them only roughly. The polaron's binding and mass count as no value, since so strongly coupled a carrier may well trap itself and hop, which a large polaron's model doesn't describe."]}, "run_times": {"this_property": ["r²SCAN DFPT Γ-point phonons, permittivity and Born charges with their ground state (18 atoms, 72 k-points, 288-point k-mesh for the field's response in a reduced basis): 11 min on 16 vCPUs (Intel Xeon).", "r²SCAN single point with band energies, 2 runs (18 atoms, 45 k-points): 7 s (bands at 56 k-points) and 11 s (bands at 91 k-points) on 16 vCPUs (AMD EPYC).", "Together these used 3.0 vCPU-hours."]}}